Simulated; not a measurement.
{"formula": "Mo2N", "space_group": "I4_1/amd", "property": "the elastic constants, and the bulk, shear and Young's moduli", "method": {"name": "small strains, starting from the crystal as relaxed in optB86b-vdW", "program": "VASP 6.6.1", "run_in": "optB86b-vdW", "as_run": ["VASP strained the relaxed crystal, in optB86b-vdW."], "in_general": "The cell is strained slightly along each independent direction, its atoms are relaxed, and the elastic constants are read from the stresses, in the ground state's own method and magnetic order. The moduli are Hill's means for a dense polycrystal at 0 K. They say how a perfect crystal gives at first, and nothing of when it yields or breaks. Our DFT code, VASP or ABINIT gives the forces and stresses, and our own scripts fit the constants to them. Outside our DFT code they also relax the atoms, and they correct VASP's stress for its cutoff."}, "notes": ["VASP strained the relaxed crystal, in optB86b-vdW."], "caution": "Some of these results are doubtful; see the notes after them.", "structure": {"origin_choice": 2, "cell": {"a": 4.242, "c": 7.973}, "sites": [["Mo", "8e", 0, 0.25, 0.1373], ["N", "4a", 0, 0.75, 0.125]], "relaxed_in": "optB86b-vdW", "starting_structure": "a measured one from the Crystallography Open Database"}, "values": {"bulk_modulus_in_GPa": 312, "shear_modulus_in_GPa": 99, "Young's_modulus_in_GPa": 268}, "notes_on_the_results": {"notes": ["Elastic constants in GPa (atoms relaxed under strains of about 2%, x along a and y in the plane of a and b): C₁₁ = 571, C₁₂ = 150, C₁₃ = 243, C₃₃ = 404, C₄₄ = 54.1, C₆₆ = 152.", "A polycrystal, by Hill's mean: bulk modulus 312 GPa, shear modulus 98.7 GPa, Young's modulus 268 GPa, Poisson's ratio 0.36.", "The constants are rough, as the different strains' results disagree by up to 45 GPa.", "A strain moves atoms by up to 0.07 Å, so a constant may depend on the strain's size."], "on_the_method": {"caveats": ["The constants are rough, as the different strains' results disagree by up to 45 GPa."]}}, "run_times": {"this_calculation": ["The learned potential PET-OMat, finite-difference Hessian to precondition DFT's relaxation, 5 runs (6 atoms): 8 to 15 s each on 4 vCPUs (Intel Xeon), summing to 50 s.", "VASP, optB86b-vdW relaxation in a fixed cell for the elastic constants, 5 runs (6 atoms, 16×16×16 k-mesh): from 5.4 min (3 steps) to 65 min (10 steps) on 16 vCPUs (AMD EPYC), summing to 2.8 h.", "VASP, optB86b-vdW single point for the elastic constants (6 atoms, 16×16×16 k-mesh): 2.6 min on 16 vCPUs (AMD EPYC).", "Together these used 45 vCPU-hours."]}}